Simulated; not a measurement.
{"formula": "BaNiO3", "space_group": "P6_3/mmc", "property": "surface energy and band edges", "of": {"face": "(1 0 -1 0)", "termination": "Ba, with O at 0.19 Å beneath it as cut"}, "method": {"name": "r²SCAN+U (U = 2.4 eV on Ni) on a slab, with HSE06 for the band edges that are marked so", "program": "dft", "known_error": "In our tests on ten faces, ionisation energies were on average 0.4 eV off in HSE06 and 0.8 in r²SCAN, and up to 1.1 and 1.7 too low (MgO), and seven faces' affinities 0.3 and 0.4 eV off on average, and up to 0.9 and 1.2; the surface energy is untested. No slab in those tests had a U."}, "notes": ["The band edges are the crystal's own, and leave out the face's states in the gap.", "The cut breaks 29.6 Ba–O (2.83 to 3.01 Å) bonds per nm², for the two new faces together.", "With a U, the d or f electrons at a face may have several states, and no other was sought.", "The slab is bare and stoichiometric. A learned potential (PET-OMat) chose its cut and starting positions, from which r²SCAN+U relaxed it, with its middle held. A reconstruction may have been missed.", "The remaining notes are on the crystal's structure and ground state.", "In a compound of low-spin Fe, Co or Ni without moments, the gap in r²SCAN+U can be too wide as well as too narrow."], "caution": "Some of these results are doubtful; see the notes after them.", "structure": {"cell": {"a": 5.65, "c": 4.779}, "sites": [["Ba", "2c", "1/3", "2/3", 0.25], ["Ni", "2a", 0, 0, 0], ["O", "6h", 0.8532, 0.7064, 0.25]], "relaxed_in": "r²SCAN+U (U = 2.4 eV on Ni)", "starting_structure": "a measured one from the Crystallography Open Database", "slab": {"atoms": 50, "thickness_A": 24.5, "surface_cell": {"a": 4.78, "b": 5.65, "gamma": 90.0}}}, "values": {"surface_energy_J_per_m2": 0.69, "ionisation_energy_eV": 4.36, "electron_affinity_eV": 2.41, "ionisation_energy_hse06_eV": 5.22, "electron_affinity_hse06_eV": 1.97, "gap_at_face_eV": 1.8, "filled_surface_states_above_valence_top_eV": 0.16, "tensile_surface_stress_averaged_over_directions_N_per_m": 1.2, "outer_atoms_move_out_from_slab_middle_A": {"Ba": -0.21}}, "ground_state": {"method": "r²SCAN+U", "program": "dft", "energy_above_hull_meV_per_atom": 0, "magnetic_order": "none"}, "notes_on_the_results": {"notes": ["The band edges in HSE06 rest on its gap for the crystal, of 3.24 eV. If this gap lies between the filled and the empty d levels of Ni, HSE06 may overstate it, since in pyrite it sets such levels over 1 eV farther apart than GW does (Zhang and Jiang, 2021, Front. Chem. 9, 747972)."]}, "run_times": {"this_property": ["The learned potential PET-OMat, first guess at the structure, which DFT may not use (10 atoms): 7 s on 4 vCPUs (AMD EPYC).", "The learned potential PET-OMat, screening and relaxations of candidate slabs, 3 runs (at most 128 atoms): from 86 s (1 face) to 4.4 min (12 faces) on 16 vCPUs, summing to 8.2 min.", "r²SCAN+U relaxation in a fixed cell, 7 runs (cell with vacuum): from 13 s (50 atoms, 12 k-points, 3 steps) to 9.6 min (160 atoms, 16 k-points, 7 steps) on 16 vCPUs (AMD EPYC), summing to 18 min.", "r²SCAN+U single point, 7 runs: from 7 s (10 atoms, 135 k-points) to 1.8 min (10 atoms, 1,500 k-points) on 4 vCPUs (AMD EPYC), summing to 3.4 min.", "r²SCAN+U single point, 9 runs: from 16 s (40 atoms, 15 k-points, cell with vacuum) to 5.0 min (80 atoms, 50 k-points, cell with vacuum) on 16 vCPUs, summing to 17 min.", "r²SCAN+U single point with band energies, 3 runs (cell with vacuum): from 54 s (50 atoms, 20 k-points, bands at 28 k-points) to 7.8 min (160 atoms, 25 k-points, bands at 14 k-points) on 16 vCPUs (AMD EPYC), summing to 9.7 min.", "r²SCAN+U single point with band energies (10 atoms, 80 k-points, bands at 1 k-point): 5 s on 4 vCPUs (AMD EPYC).", "HSE06 single point with band energies (10 atoms, 80 k-points, bands at 2 k-points): 14 s on 16 vCPUs (Intel Xeon).", "HSE06 single point, 2 runs (cell with vacuum): 3.0 min (30 atoms, 9 k-points) and 9.7 min (40 atoms, 6 k-points) on 16 vCPUs (Intel Xeon).", "HSE06 single point, out of memory (100 atoms, 4 k-points, cell with vacuum): 57 s on 16 vCPUs (AMD EPYC).", "Together these used 18 vCPU-hours.", "These runs were for 4 cuts of its faces together."]}}